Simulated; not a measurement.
{"formula": "Sc6Ni7Al16", "space_group": "Fm-3m", "property": "plasma frequency and Fermi velocity", "method": {"name": "r²SCAN", "program": "The DFT code and BoltzTraP2 26.3.1", "known_error": "In our tests on 28 metals, its plasma frequencies missed the measured ones by 13% in the median and were mostly too high, most of all in the magnets Fe and FeSn, at 1.7 and 2.6 times the measured."}, "notes": ["BoltzTraP2 interpolated the bands from 897 irreducible k-points. The sums over the Fermi surface are at 300 K, without spin–orbit coupling. The plasma frequency is Drude's, unscreened. All electrons are taken to have one mean free path λ, which isn't calculated. Correlations that make electrons heavier are left out.", "These are the figures of the magnetic order that is given, and can change much with that order."], "caution": "The crystal's structure or ground state is in some doubt; see the notes after the results.", "structure": {"cell": {"a": 12.036}, "sites": [["Sc", "24e", 0.3034, 0, 0], ["Ni", "4a", 0, 0, 0], ["Ni", "24d", 0, 0.25, 0.25], ["Al", "32f", 0.1191, 0.1191, 0.1191], ["Al", "32f", 0.3328, 0.3328, 0.3328]], "relaxed_in": "r²SCAN", "starting_structure": "a calculated one from the Materials Project"}, "values": {"plasma_frequency_eV": 2.04, "rms_fermi_velocity_1e5_m_per_s": 2.14, "resistivity_times_mean_free_path_1e-16_ohm_m2": 28.9, "spin_polarisation_of_current_percent": 5}, "ground_state": {"method": "r²SCAN", "program": "dft", "energy_above_hull_meV_per_atom": 12, "magnetic_order": "ferromagnetic", "kind_of_order_is_decided_in_this_method": false}, "notes_on_the_results": {"notes": ["The mean plasma frequency is 1.47 eV for the majority spin and 1.41 eV for the minority spin, which add in squares. In these sums the two spins have 0.28 and 0.24 states per eV and atom, with root-mean-square velocities of 2.11 and 2.17 × 10⁵ m/s. With one relaxation time, the current's spin polarisation is 5%, in favour of the majority spin.", "The remaining notes are on the crystal's structure and ground state.", "The magnetic order is undecided, since the lowest states are too close to rank with confidence. DFT often gives a metal weak moments that the real one lacks, so this one's may not be real."]}, "run_times": {"this_property": ["r²SCAN single point with band energies, 13 runs (29 atoms, 6×6×6 k-mesh, spin-polarised): from 19 s (bands at 29 k-points) to 1.7 min (bands at 320 k-points) on 16 vCPUs (AMD EPYC), summing to 15 min.", "BoltzTraP2, band interpolation and Boltzmann transport, 6 runs (29 atoms, 22 bands): from 4 s (16 irreducible k-points) to 29 s (897 irreducible k-points) on 4 vCPUs (AMD EPYC), summing to 59 s.", "Together these used 4.0 vCPU-hours."]}}